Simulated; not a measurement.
{"formula": "TlPbSbBr6", "space_group": "P-31c", "property": "electric field gradients and quadrupole couplings", "method": {"name": "r²SCAN+rVV10", "program": "dft", "known_error": "In our tests on 74 crystals, 83 quadrupole couplings of various elements lay typically 10% from the measured ones, and within 25% four times in five, though small ones can be far off."}, "notes": ["The gradients are for atoms at rest. Vzz is the tensor's principal value of largest size. A coupling is the size of eQVzz/h, for the isotope's tabulated quadrupole moment Q (Stone, IAEA, INDC(NDS)-0833, 2021).", "Spin–orbit coupling is left out, which can move the gradients at and beside Tl, Pb and Sb. In our tests it moved some heavy elements' by next to nothing, and Bi's in Bi₂Se₃ by over half.", "We haven't compared a gradient at Tl and Pb with measurement, so the known error doesn't cover it.", "The remaining notes are on the crystal's structure and ground state.", "Without spin–orbit coupling, the gap in r²SCAN+rVV10 of a halide of Tl or Pb is typically about 10% too narrow.", "With spin–orbit coupling a gap in r²SCAN+rVV10 is usually too narrow, so it needn't be nearer the real one than the gap without."], "caution": "Some of these results are doubtful; see the notes after them.", "structure": {"cell": {"a": 7.51, "c": 13.662}, "sites": [["Tl", "2b", 0, 0, 0], ["Pb", "2c", "1/3", "2/3", 0.25], ["Sb", "2d", "2/3", "1/3", 0.25], ["Br", "12i", 0.0215, 0.3763, 0.6274]], "relaxed_in": "r²SCAN+rVV10", "starting_structure": "a calculated one from the Alexandria database"}, "values": {"sites": {"Tl": {"Vzz_1e21_V_per_m2": 1.45, "asymmetry": 0.0}, "Pb": {"Vzz_1e21_V_per_m2": 2.99, "asymmetry": 0.0}, "Sb": {"Vzz_1e21_V_per_m2": 0.22, "asymmetry": 0.0, "isotope": "121Sb", "quadrupole_coupling_size_MHz": 2.85, "highest_NQR_line_MHz": 0.855}, "Br": {"Vzz_1e21_V_per_m2": 19.8, "asymmetry": 0.97, "isotope": "79Br", "quadrupole_coupling_size_MHz": 148, "highest_NQR_line_MHz": 84.9}}}, "ground_state": {"method": "r²SCAN+rVV10", "program": "dft", "energy_above_hull_meV_per_atom": 52, "magnetic_order": "none"}, "notes_on_the_results": {"notes": ["By Löwdin's projections, Br's p orbital along the axis of Vzz holds 1.66 electrons, and the two across it 1.85 each on average. These counts move charge from anions to cations, so they compare only between sites with like neighbours, and to about 0.03 electron. In our tests an imbalance of under 0.2 electron followed the gradient poorly.", "Where the asymmetry is near 1, Vzz's sign and axis say little."]}, "run_times": {"this_property": ["r²SCAN+rVV10 single point with electric field gradients (18 atoms, 75 k-points): 17 s on 16 vCPUs (Intel Xeon).", "r²SCAN+rVV10 single point (18 atoms, 75 k-points): 23 s on 16 vCPUs (Intel Xeon).", "Together these used 11 vCPU-minutes."]}}